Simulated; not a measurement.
{"formula": "MnNb2Se6", "space_group": "C2/m", "property": "relaxed structure and formation energy", "method": {"name": "r²SCAN+rVV10", "program": "dft", "known_error": "On layered crystals in our tests, it missed measured formation enthalpies by 0.08 eV per atom and volumes by 1.9% on average. Its competing phases and elements may have used any of our builds. Put on one zero, their energies agreed within 0.13 meV per atom in nine of ten, but about one magnetic run in fifty ended in another state."}, "notes": ["The hull is built from a list of measured and predicted phases of these elements, in the same method. Most of those were relaxed by a learned potential and then loosely by DFT, which in a few left the potential's cell as it was.", "In our tests the cohesive energies of 22 transition metals missed by 0.4 eV per atom on average, and a compound carries its elements' errors in proportion.", "A label such as Se1 counts that element's sites, in the structure's order.", "The formation energy is relative to antiferromagnetic δ-Mn (lower in r²SCAN+rVV10 than its usual form), bcc Nb and trigonal Se.", "Our list of phases has no other structure of this formula, so none was compared.", "r²SCAN+rVV10 can give a metal moments that are too large, or that the real one lacks, and can choose the wrong order."], "caution": "Some of these results are doubtful; see the notes after them.", "values": {"formation_energy_eV_per_atom": -0.84, "energy_above_hull_meV_per_atom": 61, "cohesive_energy_eV_per_atom": 4.53, "band_gap_eV": 0.0, "states_at_fermi_level_per_eV_per_atom": 0.05, "unenhanced_sommerfeld_coefficient_mJ_per_K2_per_mol_of_atoms": 0.12, "density_g_per_cm3": 5.92, "volume_Å3_per_atom": 22.27, "magnetic_order": "antiferromagnetic", "kind_of_order_is_decided_in_this_method": true, "net_moment_μB_per_formula_unit": 0.0, "dimensions_of_bonding": 2, "is_polar": false, "nearest_neighbours_Å": {"Mn–Se": 2.41, "Nb–Se": 2.62}, "neighbours": {"Mn": "4 Se (2 at 2.41 and 2 at 2.42 Å) and 4 Nb at 3.25 Å [MnSe₄ square]", "Nb": "7 Se at 2.62 to 2.74 Å and 2 Mn at 3.25 Å", "Se1": "1 Mn at 2.42 Å and 2 Nb at 2.63 Å", "Se2": "1 Mn at 2.41 Å, 2 Nb at 2.62 Å and 1 Se at 3.11 Å", "Se3": "3 Nb (2 at 2.64 and 1 at 2.74 Å) and 1 Se at 3.11 Å"}, "shortest_distances_of_other_pairs_Å": {"Mn–Mn": 3.4, "Nb–Nb": 3.4}, "lowest_mixture_of_other_formulas": [{"formula": "NbSe2", "space_group": "P6_3/mmc", "share_of_atoms": 0.667, "formation_energy_eV_per_atom": -1.009, "structure_is_from": "the Materials Project"}, {"formula": "MnSe2", "space_group": "P-3m1", "share_of_atoms": 0.333, "formation_energy_eV_per_atom": -0.685, "structure_is_by_analogy": true}], "energy_above_that_mixture_meV_per_atom": 61}, "structure": {"cell": {"a": 12.768, "b": 3.399, "c": 10.439, "beta": 117.79}, "sites": [["Mn", "2a", 0, 0, 0], ["Nb", "4i", 0.3255, 0, 0.7137], ["Se", "4i", 0.0021, 0, 0.2331], ["Se", "4i", 0.2132, 0, 0.1224], ["Se", "4i", 0.3373, 0, 0.4587]], "relaxed_in": "r²SCAN+rVV10", "before_relaxation": {"source": "a calculated one from the Alexandria database", "space_group": "C2/m", "cell": {"a": 13.964, "b": 3.414, "c": 10.895, "beta": 121.72}, "sites": [["Mn", "2a", 0, 0, 0], ["Nb", "4i", 0.3286, 0, 0.7152], ["Se", "4i", 0.0082, 0, 0.2281], ["Se", "4i", 0.2032, 0, 0.125], ["Se", "4i", 0.3299, 0, 0.4638]]}}, "notes_on_the_results": {"notes": ["DFT reaches this structure both by itself and after a learned potential has taken the relaxation's first steps. No distortion of lower symmetry was looked for, except any that an order of spins or orbitals brings, so the crystal may be unstable against one.", "The states at the Fermi level are averaged over about 0.1 eV. Its bands overlap so little that this average may be what gives it most of them, so they and the Sommerfeld coefficient are only rough.", "Through its 4 Se, Mn shares edges with 4 Nb. Through its 7 Se, Nb shares faces with 2 Nb, and edges with 2 Mn and 2 Nb.", "The strongest bonds, judged by their lengths, form layers, and the shortest contact between those is Se–Se at 3.54 Å.", "The MnSe₂ in the mixture lies 50 meV per atom below a measured form, which is in space group Pa-3 (COD 1010097).", "Any gap is under 0.05 eV, as the valence and conduction bands touch or nearly do. They are at most 0.01 eV apart.", "Its bands, in r²SCAN+rVV10, touch or overlap only slightly, and that functional can close a real gap."]}, "run_times": {"relaxation_and_ground_state": ["The learned potential PET-OMat, first guess at the structure, which DFT may not use (9 atoms): 11 s on 4 vCPUs (AMD EPYC).", "r²SCAN+rVV10 single point, 2 runs (9 atoms, spin-polarised): 18 s (48 k-points) and 18 s (54 k-points) on 4 vCPUs (AMD EPYC).", "r²SCAN+rVV10 single point, 16 runs (spin-polarised, light settings): from 7 s (9 atoms, 144 k-points) to 96 s (36 atoms, 60 k-points) on 16 vCPUs, summing to 6.0 min.", "r²SCAN+rVV10 relaxation, 7 runs (spin-polarised): from 10 s (9 atoms, 108 k-points, 2 steps) to 66 s (18 atoms, 112 k-points, 8 steps) on 16 vCPUs (AMD EPYC), summing to 4.0 min.", "r²SCAN+rVV10 single point with band energies, 3 runs (18 atoms, 216 k-points, spin-polarised): from 53 s (bands at 46 k-points) to 1.9 min (bands at 305 k-points) on 16 vCPUs (AMD EPYC), summing to 3.8 min.", "Together these used 3.7 vCPU-hours."]}}